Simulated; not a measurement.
{"formula": "RbInO", "space_group": "C2/m", "property": "spin–orbit splittings at the band edges", "method": {"name": "r²SCAN with spin–orbit coupling", "program": "dft", "known_error": "In our tests on 11 semiconductors with no atom heavier than tellurium, r²SCAN's split-off energies were typically 5% under the measured ones (in Carrier and Wei, arXiv:cond-mat/0403409), while its gaps are usually too narrow, and its spin splittings have had only one test against measurement (Sakano et al., arXiv:1205.3005)."}, "notes": ["The bands, and so the gap, were made self-consistent with spin–orbit coupling, with no atom moved.", "The crystal has an inversion, which with time reversal keeps every level twofold, so no band's spins are split.", "Coordinates of k are in the reciprocal axes of the conventional cell.", "The remaining notes are on the crystal's structure and ground state.", "The gap of an oxide of Zn, Cd, In or tetravalent Sn in r²SCAN+rVV10 is often half the real one."], "structure": {"cell": {"a": 13.626, "b": 3.505, "c": 6.39, "beta": 106.61}, "sites": [["Rb", "4i", 0.117, 0, 0.339], ["In", "4i", 0.3494, 0, 0.1455], ["O", "4i", 0.249, 0, 0.8063]], "relaxed_in": "r²SCAN+rVV10", "starting_structure": "a calculated one, made by putting other elements into a structure from the Materials Project or the Crystallography Open Database and relaxing it with the learned potential PET-OMat"}, "values": {"r²SCAN_gap_without_the_coupling_eV": 0.89, "r²SCAN_gap_with_the_coupling_eV": 0.89, "valence_top_at": "near k = (0, 0.45, 0.01)", "conduction_bottom_at": "near k = (0.72, 0.01, 0.38)", "valence_spin_splitting_meV": 0, "valence_spin_splitting_coefficient_α_eV_Å": 0, "conduction_spin_splitting_meV": 0, "conduction_spin_splitting_coefficient_α_eV_Å": 0}, "ground_state": {"method": "r²SCAN+rVV10", "program": "dft", "energy_above_hull_meV_per_atom": 19, "magnetic_order": "none"}, "notes_on_the_results": {"notes": ["Without the coupling, neither edge is a threefold level that lies clear of the other bands, so no split-off energy is given."]}, "run_times": {"this_property": ["r²SCAN single point, 2 runs (6 atoms): 4 s (80 k-points) and 8 s (288 k-points) on 4 vCPUs (Intel Xeon).", "r²SCAN single point with band energies, 3 runs (6 atoms, 160 k-points): from 5 s (bands at 17 k-points) to 19 s (bands at 279 k-points) on 4 vCPUs, summing to 33 s.", "r²SCAN+SOC single point with band energies (6 atoms, 120 k-points, with a search for the band edges over many further k-points): 17 s on 16 vCPUs (Intel Xeon).", "Together these used 7.5 vCPU-minutes."]}}